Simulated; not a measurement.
{"formula": "SrSiO3", "space_group": "P-1", "property": "electric field gradients and quadrupole couplings", "method": {"name": "r²SCAN", "program": "dft", "known_error": "In our tests on 74 crystals, 83 quadrupole couplings of various elements lay typically 10% from the measured ones, and within 25% four times in five, though small ones can be far off."}, "notes": ["The gradients are for atoms at rest. Vzz is the tensor's principal value of largest size. A coupling is the size of eQVzz/h, for the isotope's tabulated quadrupole moment Q (Stone, IAEA, INDC(NDS)-0833, 2021). A site's number counts its element's sites in the structure's order.", "The remaining notes are on the crystal's structure and ground state.", "A real form can lie above another if it is made at high pressure or temperature. DFT can also misrank two forms, as r²SCAN puts rutile above anatase, and hcp Co above bcc.", "The gap in r²SCAN is typically 20 to 30% too narrow, by our tests."], "caution": "Some of these results are doubtful; see the notes after them.", "values": {"sites": {"Sr1": {"Vzz_1e21_V_per_m2": 4.9, "asymmetry": 0.54, "isotope": "87Sr", "quadrupole_coupling_size_MHz": 36.1, "highest_NQR_line_MHz": 5.87}, "Sr2": {"Vzz_1e21_V_per_m2": 8.12, "asymmetry": 0.38, "isotope": "87Sr", "quadrupole_coupling_size_MHz": 59.9, "highest_NQR_line_MHz": 9.87}, "Sr3": {"Vzz_1e21_V_per_m2": 10.9, "asymmetry": 0.71, "isotope": "87Sr", "quadrupole_coupling_size_MHz": 80.5, "highest_NQR_line_MHz": 12.9}, "Si1": {"Vzz_1e21_V_per_m2": 3.3, "asymmetry": 0.64}, "Si2": {"Vzz_1e21_V_per_m2": -4.45, "asymmetry": 0.96}, "Si3": {"Vzz_1e21_V_per_m2": 3.17, "asymmetry": 0.36}, "O1": {"Vzz_1e21_V_per_m2": 4.11, "asymmetry": 0.31, "Vzz_axis": "towards a neighbouring Si", "isotope": "17O", "quadrupole_coupling_size_MHz": 2.54, "highest_NQR_line_MHz": 0.749}, "O2": {"Vzz_1e21_V_per_m2": 4.41, "asymmetry": 0.05, "Vzz_axis": "towards a neighbouring Si", "isotope": "17O", "quadrupole_coupling_size_MHz": 2.73, "highest_NQR_line_MHz": 0.818}, "O3": {"Vzz_1e21_V_per_m2": 4.58, "asymmetry": 0.19, "Vzz_axis": "towards a neighbouring Si", "isotope": "17O", "quadrupole_coupling_size_MHz": 2.83, "highest_NQR_line_MHz": 0.843}, "O4": {"Vzz_1e21_V_per_m2": 7.22, "asymmetry": 0.6, "Vzz_axis": "at 26° to its shortest bond (to Si)", "isotope": "17O", "quadrupole_coupling_size_MHz": 4.47, "highest_NQR_line_MHz": 1.26}, "O5": {"Vzz_1e21_V_per_m2": 6.97, "asymmetry": 0.55, "Vzz_axis": "at 27° to its shortest bond (to Si)", "isotope": "17O", "quadrupole_coupling_size_MHz": 4.31, "highest_NQR_line_MHz": 1.23}, "O6": {"Vzz_1e21_V_per_m2": 4.2, "asymmetry": 0.13, "Vzz_axis": "towards a neighbouring Si", "isotope": "17O", "quadrupole_coupling_size_MHz": 2.6, "highest_NQR_line_MHz": 0.777}, "O7": {"Vzz_1e21_V_per_m2": 4.51, "asymmetry": 0.15, "Vzz_axis": "towards a neighbouring Si", "isotope": "17O", "quadrupole_coupling_size_MHz": 2.79, "highest_NQR_line_MHz": 0.833}, "O8": {"Vzz_1e21_V_per_m2": 3.89, "asymmetry": 0.28, "Vzz_axis": "towards a neighbouring Si", "isotope": "17O", "quadrupole_coupling_size_MHz": 2.41, "highest_NQR_line_MHz": 0.712}, "O9": {"Vzz_1e21_V_per_m2": 7.16, "asymmetry": 0.68, "Vzz_axis": "at 28° to its shortest bond (to Si)", "isotope": "17O", "quadrupole_coupling_size_MHz": 4.43, "highest_NQR_line_MHz": 1.24}}}, "structure": {"cell": {"a": 6.944, "b": 6.957, "c": 9.706, "alpha": 69.55, "beta": 83.26, "gamma": 75.48}, "sites": [["Sr", "2i", 0.0788, 0.4124, 0.3374], ["Sr", "2i", 0.2401, 0.2511, 0.9976], ["Sr", "2i", 0.4129, 0.7704, 0.3489], ["Si", "2i", 0.0444, 0.018, 0.7045], ["Si", "2i", 0.2692, 0.7698, 0.9787], ["Si", "2i", 0.3849, 0.6636, 0.7071], ["O", "2i", 0.032, 0.7413, 0.3943], ["O", "2i", 0.1336, 0.6035, 0.0555], ["O", "2i", 0.1364, 0.1009, 0.2611], ["O", "2i", 0.1372, 0.9938, 0.8621], ["O", "2i", 0.2342, 0.894, 0.6222], ["O", "2i", 0.2732, 0.4757, 0.7377], ["O", "2i", 0.3823, 0.8372, 0.0824], ["O", "2i", 0.4254, 0.3718, 0.4003], ["O", "2i", 0.4403, 0.6866, 0.8613]], "relaxed_in": "r²SCAN", "starting_structure": "a calculated one from the Materials Project"}, "ground_state": {"method": "r²SCAN", "program": "dft", "energy_above_hull_meV_per_atom": 16, "magnetic_order": "none"}, "notes_on_the_results": {"notes": ["By Löwdin's projections, O4's p orbital along the axis of Vzz holds 1.59 electrons, and the two across it 1.78 each on average; O5's p orbital along the axis of Vzz holds 1.59 electrons, and the two across it 1.78 each on average; O9's p orbital along the axis of Vzz holds 1.59 electrons, and the two across it 1.78 each on average. These counts move charge from anions to cations, so they compare only between sites with like neighbours, and to about 0.03 electron. So small an imbalance says little about the gradient.", "Where the asymmetry is near 1, Vzz's sign and axis say little.", "The remaining notes are on the crystal's structure and ground state.", "The crystal lies 16 meV per atom above another structure of this formula, a measured one (COD 2006166) in space group C2/c."]}, "run_times": {"this_property": ["r²SCAN single point with electric field gradients (30 atoms, 120 k-points): 23 s on 16 vCPUs (Intel Xeon).", "r²SCAN single point (30 atoms, 120 k-points): 22 s on 16 vCPUs (AMD EPYC).", "Together these used 12 vCPU-minutes."]}}